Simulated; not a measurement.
{"formula": "Ba2P2Se6", "space_group": "P2_1/c", "property": "point defect", "of": {"defect": "As on Se's site", "site": ["Se", "4e", 0.3257, 0.5175, 0.2571]}, "method": {"name": "HSE06 supercell at one k-point, with the atoms held where r²SCAN+rVV10 left them after a search in PBEsol, and corrected for its size", "program": "VASP 6.6.1, with our DFT code for the band gap and the permittivities, and pydefect 0.10.1 for the correction", "known_error": "Only two deep acceptors' levels were checked, which were 0.06 and 0.13 eV deeper than measured."}, "notes": ["Charges from +3 to −1 were calculated, in a supercell of 60 atoms whose images lie 10.6 Å apart. There, at one mean-value k-point, away from Γ, VASP relaxed 18 defect structures with PBEsol, and then, with r²SCAN+rVV10, the best at each charge that the defect held. A relaxation stops, often at its first step in the second functional, once it is predicted to gain under 4 meV more in the first or 8 meV in the second, and that gain is counted. One that runs out of steps may have up to 50 meV left. The size correction (after Kumagai and Oba) uses a static permittivity of 8.8 to 10.3 by axis. Of three sites it is on the one that is lowest at a charge of −1, by 0.02 and 0.11 eV in PBEsol. Its other charges were started only there, and on another site its levels may differ.", "Only the nearest neighbours are listed, so longer bonds may be left out.", "The remaining notes are on the crystal's structure and ground state.", "The gap in r²SCAN+rVV10 is typically 20 to 30% too narrow, by our tests."], "caution": "Some of these results are doubtful; see the notes after them.", "values": {"host_band_gap_eV": 3.13, "stable_charges": [2, 1, 0, -1], "transition_levels": [{"charges": "+2/+1", "above_valence_band_eV": 0.05, "below_conduction_band_eV": 3.08}, {"charges": "+1/0", "above_valence_band_eV": 0.81, "below_conduction_band_eV": 2.32}, {"charges": "0/-1", "above_valence_band_eV": 1.43, "below_conduction_band_eV": 1.7}]}, "structure": {"cell": {"a": 7.045, "b": 7.857, "c": 12.437, "beta": 123.68}, "sites": [["Ba", "4e", 0.2099, 0.0921, 0.2499], ["P", "4e", 0.1049, 0.6117, 0.0598], ["Se", "4e", 0.1455, 0.2022, 0.9633], ["Se", "4e", 0.2839, 0.7063, 0.9734], ["Se", "4e", 0.3257, 0.5175, 0.2571]], "relaxed_in": "r²SCAN+rVV10", "starting_structure": "a measured one from the Crystallography Open Database"}, "ground_state": {"method": "r²SCAN+rVV10", "program": "our DFT code", "energy_above_hull_meV_per_atom": 0, "magnetic_order": "none"}, "notes_on_the_results": {"notes": ["VASP then ran HSE06 on five of the defect's structures and on the perfect cell, with the atoms held. Those are the states that were stable in r²SCAN or might become so, and the hybrid hasn't tested any other charge. The valence-band top is the perfect cell's highest level, moved by r²SCAN's step from its k-point to the true top, and the gap of 3.1 eV is HSE06's by our DFT code.", "As the Fermi level rises through the gap, the defect's charge goes from +2 to +1, then 0, then −1. (+2/+1) lies 0.05 eV above the valence-band top and 3.08 eV below the conduction-band bottom. (+1/0) lies 0.81 eV above the valence-band top and 2.32 eV below the conduction-band bottom. (0/−1) lies 1.43 eV above the valence-band top and 1.70 eV below the conduction-band bottom.", "Counting from the valence-band top, the study from r²SCAN+rVV10's energies, in the same gap, has (+2/+1) at 0.14 eV; (+1/0) at 0.68 eV; (0/−1) at 1.38 eV.", "At a charge of −1, it has 1 P at 2.17 Å, where Se had 1 P at 2.18 Å. At a charge of 0, with one unpaired electron and 68% of the atoms' spin on one As, it has 1 P at 2.23 Å, where Se had 1 P at 2.18 Å. At a charge of +1, it has 1 P at 2.26 Å and 1 Se at 2.56 Å, where Se had 1 P at 2.18 Å, and lies 0.8 Å off the site. At a charge of +2, with one unpaired electron and 57% of the atoms' spin on one As, it has 1 P at 2.35 Å and 2 Se at 2.46 to 2.87 Å, where Se had 1 P at 2.18 Å, and lies 0.9 Å off the site.", "That near the valence-band top, and at so high a charge, (+2/+1) may not lie in the gap at all, given the error of the correction for the cell's size.", "HSE06 often makes so wide a gap too narrow, by a few tenths of an eV or, in the widest, by over 2 eV, so levels may lie further from one edge or both than is given, and one just inside the true gap may be missed.", "The remaining notes are on the crystal's structure and ground state.", "Learned potentials relaxed some other structures of this formula and put them higher, and DFT didn't calculate them, so one may still be lower."]}, "run_times": {"this_property": ["Our DFT code, r²SCAN single point, 2 runs (20 atoms): 11 s (24 k-points) and 58 s (72 k-points) on 4 vCPUs (Intel Xeon).", "Our DFT code, r²SCAN single point with band energies, 2 runs (20 atoms, 24 k-points): 19 s (bands at 65 k-points) and 27 s (bands at 55 k-points) on 16 vCPUs (AMD EPYC).", "Our DFT code, r²SCAN single point with band energies, 2 runs (20 atoms): 26 s (24 k-points, bands at 15 k-points) and 27 s (36 k-points, bands at 4 k-points) on 4 vCPUs.", "Our DFT code, HSE06 single point with band energies (20 atoms, 24 k-points, bands at 3 k-points): 3.5 min on 32 vCPUs (AMD EPYC).", "Our DFT code, r²SCAN DFPT Γ-point phonons, permittivity and Born charges with their ground state (20 atoms, 36 k-points, further k-points of its own for the field's response): 2.4 min on 16 vCPUs (AMD EPYC).", "pydefect, finite-size charge corrections, 23 runs: 2 to 4 s each on 4 vCPUs, summing to 54 s.", "Its runs, timed or not, include those on the perfect crystal, and the semilocal search for the defect's structures."]}}